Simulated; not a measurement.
{"fragment": "CH2", "formula": "CH2", "covered_by": "Me-amd*, 4 in the cell, or 2.5 a nm²", "abbreviations": {"Me-amd": "N,N'-dimethylacetamidinate, C4H9N2"}, "face": "Rh(111)", "about": "Part of a network of reactions for the thermal atomic layer deposition of Rh on itself. The slab was cut from the crystal at rev-vdW-DF2's lattice (a = 3.811 Å), and is 6.6 Å thick, with its lowest 50% of atoms held. In rev-vdW-DF2's tests of this slab with Cl, CO and an adatom, a finer k-mesh than the energies' moved an energy of adsorption by up to 0.01 eV (0.6%), a wider cell (where the site was the same) by 0.04 eV (2.1%), and more held layers by 0.06 eV (3.0%), where the percentages are of those energies' mean size. The clean slab has no moment in rev-vdW-DF2, but r²SCAN+rVV10 has a magnetic state that is 3 meV an atom lower, which isn't used.", "method": "Plane-wave PAW DFT in our DFT code. rev-vdW-DF2 made the structures and vibrations, from starts that learned potentials proposed, and r²SCAN+rVV10, optB88-vdW and RPBE are single points on those structures. optB88-vdW is close kin to rev-vdW-DF2, so their agreement shows little. RPBE has no dispersion, so it binds large fragments too weakly, to the slab and to each other. A star marks what is adsorbed. Energies are electronic, with no zero-point energy unless they say so. PET-MAD ran with D3 dispersion. The slab is Rh100, with its lowest 50 atoms held, in a cell of 1.57 nm² by 25 Å, with a dipole correction. Its k-mesh is 2×2 shifted for structures and 3×3 for energies, which are extrapolated from a Gaussian smearing of 0.2 eV. Each energy had a search for lower electronic states. rev-vdW-DF2's also tested for a magnet, and the other methods have spin only where it found one. In a bond or a structure the slab's atoms are marked (s) and the layer's (l), and z is from the slab's highest atom under the layer alone. Atoms count as bonded within 1.22 times the sum of their covalent radii plus 0.1 Å, and hollows of different stacking aren't told apart. Wavenumbers are with the slab held still, so by the reduced mass the stretch of a bond to one of its atoms is too low, by up to about half where that atom is much the lighter. The layer is held still too, so the stretch of a heavy atom's bond to one of its light atoms can be several times too low. The layer's copies are spectators, and whatever the equation names is added to them. Every structure has that same count, which stay whole on the slab but are arranged anew, and its energy is taken against the layer alone, as its own search arranged it, which needn't be the lowest way. What is added can squeeze the spectators into the rest of a small cell, which can cost more than on a wide face at this coverage. Only a metal atom that is added, bare or in a complex, may bond to spectators, and not if one of its ligands is their like. Any other bond to one counts as another species, and so as another step. Whether such a layer would form, or last at a process's temperature, isn't tested here.", "the_layer_alone_in_rev-vdW-DF2": {"copies_by_their_bonds": {"N to 1 Rh (×2)": 4}}, "known_errors": ["Against 9 binding energies of H, O and small molecules on Ru, Rh and Ir, derived from measurements, the mean absolute error was 0.33 eV (29% of the mean size) in rev-vdW-DF2, 0.49 (43%) in r²SCAN+rVV10, 0.33 (29%) in optB88-vdW and 0.29 (25%) in RPBE. In rev-vdW-DF2, all of them were too strong. RPBE's error is mostly that of NH₃ and two alkanes, which it binds too weakly or not at all. In rev-vdW-DF2, 7 differences between them of over 0.2 eV (0.61 on average) were 25% off, and 100% had the right sign. So rev-vdW-DF2 missed our pass mark (0.2 eV and 25%, with differences under 50% off and 85% right in sign). Trends between faces are barely tested. No measured case had a halogen, a precursor or a large ligand, or was on Mo or a compound.", "That check is of clean faces. Among spectators only two values were checked, water's binding among O on Ru and CO's barrier to burning among O on Rh (with 0.44 of a layer, against the measured 0.5), and the mean absolute error was 0.18 eV (20% of the mean size) in rev-vdW-DF2, 0.33 (37%) in r²SCAN+rVV10, 0.18 (21%) in optB88-vdW and 0.27 (30%) in RPBE. These are too few for a pass.", "A lower arrangement may exist. A fragment that is no step's reactant has seldom had such a start.", "Of 161 random states and tops on covered faces, a search twice as long from another seed found one lower by over 0.1 eV for 29 (18%), by 1.12 eV at most, and only a higher one for 25. It found one for 1 of the 2 that had none.", "In 14 random cases with no spin in the narrower cells, VASP's r²SCAN+rVV10 gave the saddles' heights over their two ends within 0.008 eV of this program's on average (1.0% of their mean size), and 0.04 eV at worst."], "search": "The learned potential PET-MAD relaxed 73 starts, and then 32 changes to the lowest. Some were set aside, as a spectator broke up (22 starts). Another learned potential relaxed the lowest again. DFT relaxed 4 of the proposed structures.", "reaction": "CH4(g) → CH2* + H2(g)", "its_energy_eV": {"covered": {"rev-vdW-DF2": 0.75, "r²SCAN+rVV10": 0.7, "optB88-vdW": 0.82, "RPBE": 1.47, "range": "0.77 eV, 82% of their mean size (0.12 eV without RPBE)", "signs": "agree"}, "clean": {"rev-vdW-DF2": 0.66, "r²SCAN+rVV10": 0.62, "optB88-vdW": 0.75, "RPBE": 1.19}}, "rise_from_the_clean_face_eV": {"rev-vdW-DF2": 0.08, "r²SCAN+rVV10": 0.08, "optB88-vdW": 0.06, "RPBE": 0.28, "range": "0.22 eV, 176% of their mean size (0.02 eV without RPBE)", "signs": "agree"}, "in_rev-vdW-DF2": {"bonded": "C to 3 Rh; H to 1 Rh", "bonded_on_the_clean_face": "C to 3 Rh; H to 1 Rh", "bonds_to_the_slab_Å": {"C1–Rh(s)": [2.02, 2.03, 2.21], "H3–Rh(s)": [1.87]}, "own_bonds_Å": {"C1–H2": 1.1, "C1–H3": 1.18}, "bader_charge_e": -0.31, "bader_charges_e": {"C1": -0.36, "H2": 0.06, "H3": -0.0}, "work_function_eV": {"the_layer_alone": 3.09, "with_it": 3.06}, "wavenumbers_cm-1": "263 335 413 510 591 703 1428 2211 2935", "to_the_nearest_spectators_Å": ["H2–N(l) 2.56", "H3–N(l) 2.85", "C1–H(l) 4.35"], "structure_Å": "C1 0.00 0.00 1.32; H2 -0.05 0.57 2.26; H3 0.03 -1.11 1.69; Rh(s) -1.35 0.63 -0.05; Rh(s) -0.02 -1.70 -0.09; Rh(s) 1.35 0.65 -0.05; N(l) -0.14 3.12 2.03; N(l) 2.75 -1.91 2.03; H(l) -3.77 -1.14 3.16"}, "notes": ["Some of the clean face's values are from a cell of another width."], "run_times": ["a search for a fragment's layers with the learned potential PET-MAD (220 atoms): 6,507 s on 16 vCPUs (AMD EPYC).", "anneals by molecular dynamics, and relaxations with a learned potential, and not DFT (160 atoms): 91 s on one shared H100.", "relaxations with a learned potential, and not DFT, 2 runs (160 to 163 atoms): 2 to 3 s each on one shared H100.", "rev-vdW-DF2 relaxation of a slab in our DFT code, 8 runs (160 to 163 atoms): 304 to 665 s each on 16 vCPUs (AMD EPYC, Intel Xeon).", "rev-vdW-DF2 single point on a slab in our DFT code, with a search for lower electronic states, 3 runs (160 to 163 atoms): 145 to 1,486 s each on 16 vCPUs (AMD EPYC, Intel Xeon).", "a search for a fragment's poses with the learned potential PET-MAD (103 atoms): 227 s on 16 vCPUs (Intel Xeon).", "a search for a fragment's poses among spectators with the learned potential PET-MAD (163 atoms): 562 s on 16 vCPUs (AMD EPYC).", "r²SCAN+rVV10 single point on a slab in our DFT code, with a search for lower electronic states, 2 runs (160 to 163 atoms): 339 to 426 s each on 16 vCPUs (AMD EPYC).", "optB88-vdW single point on a slab in our DFT code, with a search for lower electronic states, 2 runs (160 to 163 atoms): 112 to 123 s each on 16 vCPUs (AMD EPYC).", "RPBE single point on a slab in our DFT code, with a search for lower electronic states, 2 runs (160 to 163 atoms): 169 to 175 s each on 16 vCPUs (AMD EPYC, Intel Xeon).", "rev-vdW-DF2 force constants of an adsorbate by finite differences in our DFT code (163 atoms): 1,325 s on 16 vCPUs (Intel Xeon)."]}